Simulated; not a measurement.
{"formula": "SmNiO3", "space_group": "Pnma", "property": "orbital make-up of the electronic states", "method": {"name": "r²SCAN+U (U = 2.4 eV on Ni), with Löwdin's projections of the states", "program": "our DFT code", "known_error": "In our tests on eleven compounds of Cr to Ni, VASP's U, which acts on other orbitals than our DFT code's, gave the d states 1 to 9 points more of the valence edge, in one made the lowest empty state another band's, and moved the d states' centre up by up to 0.4 eV and the anion's p down by up to 0.6 in the five where those were compared, while another choice of orbitals often changes a share by 10 to 60% of itself."}, "notes": ["Our DFT code projects the states on free atoms' orbitals, made orthogonal by Löwdin's method, and our own script averages over energy, so counts and shares are approximate.", "A shell's centre is the mean energy of the middle 80% of its filled states, over all its element's atoms, and its marks are the means around their 10% and 90% points. Its count includes its share of the bonds, so a formally empty shell has one too.", "What a shell has below the lowest energy that is counted, as in the 2s bands of N, O and F, is left out, so its count can be short.", "Energies are from the valence-band top, and states are counted down to −12 eV. A shell may have gaps between its marks, so its centre is a mean and needn't be a level. Weight in a distant band can pull a mark far out, and the centre too.", "The U lowers the filled states of the shell that it acts on and raises the empty ones, so these figures depend on its size.", "The shares of the highest filled and the lowest empty state are means over any states that are degenerate with them. Those within 0.3 eV can differ, since a flatter band nearby can outweigh that state.", "The rest of the states lies in shells that aren't named, such as most elements' outer s, or in no orbital, as between the atoms. Most metals' empty p shells aren't projected on, so their neighbours' counts and shares take in part of that weight.", "The d shell of Sm is wide enough to take in part of the neighbours' states, so its weight in the filled states can be too high.", "The remaining notes are on the crystal's structure and ground state.", "Sm is calculated as trivalent, with its 4f electrons held in the core, so their moment and levels are left out. Its PAW file is pslibrary's, regenerated with an added f projector that was set by agreement with VASP.", "Sm's empty 4f level may really lie below the conduction band, and narrow the gap.", "In our tests on oxides of divalent Mn or Ni, the gap in r²SCAN with a U was mostly too narrow, by up to 1.8 eV.", "r²SCAN+U can choose the wrong magnetic order, or give one to a crystal that really has none."], "caution": "The crystal's structure or ground state is in some doubt; see the notes after the results.", "values": {"filled_shells": {"Sm 5d": {"electrons_per_atom": 1.2, "centre_eV": -3.4, "lower_mark_eV": -5.7, "upper_mark_eV": -1.5}, "Ni 3d": {"electrons_per_atom": 8.1, "centre_eV": -3.76, "lower_mark_eV": -5.8, "upper_mark_eV": -1.4}, "O 2p": {"electrons_per_atom": 4.9, "centre_eV": -2.94, "lower_mark_eV": -5.6, "upper_mark_eV": -1.1}}, "shares_within_0.3_eV_of_the_valence_band_top_percent": {"O 2p": 71, "Ni 3d": 24, "Sm 5d": 2, "the rest": 3}, "shares_within_0.3_eV_of_the_conduction_band_bottom_percent": {"O 2p": 58, "Ni 3d": 34, "Sm 5d": 2, "the rest": 6}, "shares_of_the_highest_filled_state_percent": {"O 2p": 72, "Ni 3d": 24, "Sm 5d": 1, "the rest": 3}, "shares_of_the_lowest_empty_state_percent": {"O 2p": 58, "Ni 3d": 33, "Sm 5d": 2, "the rest": 7}, "other_spins_edge_below_the_valence_band_top_eV": 0.85, "other_spins_edge_above_the_conduction_band_bottom_eV": 1.48, "top_and_bottom_have_opposite_spins": false}, "structure": {"cell": {"a": 5.463, "b": 7.556, "c": 5.305}, "sites": [["Sm", "4c", 0.057, 0.25, 0.4867], ["Ni", "4a", 0, 0, 0], ["O", "4c", 0.4823, 0.25, 0.5831], ["O", "8d", 0.207, 0.544, 0.706]], "relaxed_in": "r²SCAN+U (U = 2.4 eV on Ni)", "starting_structure": "a measured one from the Crystallography Open Database"}, "ground_state": {"method": "r²SCAN+U", "program": "our DFT code", "energy_above_hull_meV_per_atom": 0, "magnetic_order_without_4f_moments": "ferromagnetic"}, "notes_on_the_results": {"notes": ["The remaining notes are on the crystal's structure and ground state.", "The gap depends on the magnetic order: on the k-points of the final runs in r²SCAN+U, an order with opposed spins at +19.9 meV per Ni has a gap about 0.4 eV wider than the given order's.", "A distortion to a lower symmetry shifts atoms by up to 0.04 Å, which is averaged out in the structure that is given. Before that averaging, half of Ni has 6 O (2 at 1.98, 2 at 2.00 and 2 at 2.01 Å) and half has 6 O (2 at 1.90, 2 at 1.91 and 2 at 1.92 Å). Without that distortion it may have no gap.", "The electrons with a U may settle in several states, and this is the lowest that a search found in this cell.", "The search for the ground state also went on from the structure and moments of another calculation of this crystal, which had ended lower than its usual starts, and whose times aren't counted here. That calculation began from its own structure, in space group P2_1/c, which may have been a measured one."]}, "run_times": {"this_property": ["Our DFT code, r²SCAN+U single point with density of states (20 atoms, 144 k-points, 880-point k-mesh for the density of states, spin-polarised): 2.5 min on 16 vCPUs (Intel Xeon)."]}}